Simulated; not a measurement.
{"formula": "CrAu5", "space_group": "Cmmm", "property": "Bader charges", "method": {"name": "r²SCAN, with Bader's analysis of the density", "program": "our DFT code", "known_error": "In our tests on over 100 crystals, our DFT code's and VASP's mean charges of an element differed by 0.01 e in the median, and by about 0.3 e at most, in perchlorates, where our DFT code's match a calculation with all the electrons."}, "notes": ["Sites are numbered by element in the order of the structure's list, and are given only where an element's atoms differ by 0.05 e or more.", "A Bader charge is not an oxidation state: in a salt it's usually smaller, and in an alloy it also counts how the atoms share the space.", "Our own script averages the atoms' charges, and gives any maximum of the density on a bond between two like atoms of a non-metal or metalloid to those atoms.", "Electrons between the atoms, as in an electride, count as an atom's unless the density has a maximum there.", "The values leave out spin–orbit coupling.", "The remaining notes are on the crystal's structure and ground state.", "r²SCAN puts the magnetic metals Cr, Fe and Co too low in energy beside many of their compounds, so one that has been made can seem unstable, most of all where that element is among its competing phases.", "r²SCAN can give a metal moments that are too large, or that the real one lacks, and can choose the wrong order."], "values": {"mean_charges_e": {"Cr": 1.03, "Au": -0.21}, "charges_of_unlike_sites_e": {"Au1": -0.29, "Au2": -0.17, "Au3": -0.19}, "mean_basin_volumes_Å3": {"Cr": 11.2, "Au": 18.4}}, "structure": {"cell": {"a": 4.147, "b": 12.376, "c": 4.02}, "sites": [["Cr", "2a", 0, 0, 0], ["Au", "2c", 0.5, 0, 0.5], ["Au", "4i", 0, 0.3366, 0], ["Au", "4j", 0, 0.1636, 0.5]], "relaxed_in": "r²SCAN", "starting_structure": "a calculated one from the Alexandria database"}, "ground_state": {"method": "r²SCAN", "program": "our DFT code", "energy_above_hull_meV_per_atom": 10, "magnetic_order": "antiferromagnetic"}, "run_times": {"this_property": ["Our DFT code, r²SCAN single point with Bader charges (12 atoms, 432 k-points, spin-polarised): 22 s on 16 vCPUs (AMD EPYC)."]}}